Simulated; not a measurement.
{"formula": "MgV3O9", "space_group": "C2/c", "property": "lattice thermal conductivity", "of": {"temperature_K": 300}, "method": {"name": "harmonic phonons by finite displacements in r²SCAN", "program": "Our DFT code for the forces and phonopy 4.13 for the interpolation, with our own scripts for the force constants and sums", "known_error": "In our tests of r²SCAN, 11 of 136 crystals with a measured structure had an imaginary mode, and in 7 crystals whose lowest mode was at 20i to 73i cm⁻¹, VASP's lay within 9 cm⁻¹ of it."}, "notes": ["The electrons are smeared by 0.15 eV, which weakens any anomaly that comes from the Fermi surface.", "The k-points can move a metal's low modes far: in our tests a denser mesh raised one by half in one metal, and made a large imaginary one real in another.", "The spectrum is that of this magnetic state, and weak moments that the real metal lacks could hide an instability.", "The remaining notes are on the crystal's structure and ground state.", "Where the moments lie on non-metals, the gap in r²SCAN can be far narrower than a hybrid functional's.", "r²SCAN can choose the wrong magnetic order, or give one to a crystal that really has none."], "caution": "Some of these results are doubtful; see the notes after them.", "values": {"conductivity_W_per_m_K": null}, "structure": {"cell": {"a": 14.189, "b": 7.21, "c": 10.144, "beta": 127.15}, "sites": [["Mg", "4c", 0.25, 0.25, 0], ["V", "4e", 0, 0.4643, 0.25], ["V", "8f", 0.1231, 0.1031, 0.1823], ["O", "4a", 0, 0, 0], ["O", "8f", 0.0748, 0.3264, 0.2007], ["O", "8f", 0.0932, 0.3878, 0.9023], ["O", "8f", 0.1688, 0.0266, 0.8451], ["O", "8f", 0.2313, 0.131, 0.1689]], "relaxed_in": "r²SCAN", "starting_structure": "a calculated one from the Alexandria database"}, "ground_state": {"method": "r²SCAN", "program": "our DFT code", "energy_above_hull_meV_per_atom": 131, "magnetic_order": "ferromagnetic", "kind_of_order_is_decided_in_this_method": false}, "notes_on_the_results": {"notes": ["No conductivity was calculated, since the Boltzmann equation needs every phonon to be real.", "The imaginary modes weren't calculated again with more k-points, although too few can make one where the bands are steep.", "There are imaginary modes at 4 of the 6 wavevectors that were calculated. The lowest calculated mode is 78i cm⁻¹ at Γ. It has 77% of its kinetic energy on O and 13% on Mg. O moves furthest. So in r²SCAN the crystal would distort at 0 K, but that functional can invent such a mode in a magnetic metal. In our test it gave a stable ferromagnet (hcp Co) a mode of about 250i cm⁻¹ in two codes, where PBEsol has a real one at 266 cm⁻¹.", "The remaining notes are on the crystal's structure and ground state.", "The magnetic order is undecided, since the lowest states are too close to rank with confidence."]}, "run_times": {"this_property": ["Our DFT code, r²SCAN single point, 192 runs (spin-polarised): from 38 s (26 atoms, 128 k-points) to 3.6 min (52 atoms, 64 k-points) on 16 vCPUs, summing to 7.2 h.", "phonopy, phonon spectrum and thermal properties from given force constants (26 atoms): 6 s on 4 vCPUs (Intel Xeon).", "phonopy, phonon density of states from given force constants (26 atoms): 2 s on 4 vCPUs (Intel Xeon).", "Together these used 116 vCPU-hours."]}}